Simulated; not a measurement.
{"formula": "CsMnCrF6", "space_group": "P312", "property": "relaxed structure and formation energy", "method": {"name": "r²SCAN+U (U = 1.7 eV on Mn and 1 eV on Cr)", "program": "dft", "known_error": "On oxides and halides with a U in our tests, it missed measured formation enthalpies by 0.03 eV per atom and volumes by 1% on average. Its competing phases and elements may have used any of our builds. Put on one zero, their energies agreed within 0.13 meV per atom in nine of ten, but about one magnetic run in fifty ended in another state."}, "notes": ["A learned potential took the relaxation's first steps, and DFT finished it. No distortion of lower symmetry was looked for, except any that an order of spins or orbitals brings, so the crystal may be unstable against one.", "The hull is built from a list of measured and predicted phases of these elements, in the same method. Most of those were relaxed by a learned potential and then loosely by DFT, which in a few left the potential's cell as it was.", "The energies of the metals with a U, and of O₂, F₂ and Cl₂, each have a shift that is fitted to measured formation enthalpies.", "In our tests on fluorides of Cr and Co, the method favoured the metal's higher valence by about 0.2 eV per metal atom, which bears on the energy above the hull.", "The formation energy is relative to bcc Cs, Mn's fitted energy, Cr's fitted energy and F₂'s fitted energy.", "In our tests on five chlorides and bromides, the gap in r²SCAN with a U was up to 1.5 eV too narrow. We have tested no fluoride, whose gap may be several eV too narrow.", "r²SCAN+U can choose the wrong magnetic order, or give one to a crystal that really has none."], "caution": "Some of these results are doubtful; see the notes after them.", "structure": {"cell": {"a": 5.457, "c": 6.464}, "sites": [["Cs", "1a", 0, 0, 0], ["Mn", "1d", "1/3", "2/3", 0.5], ["Cr", "1f", "2/3", "1/3", 0.5], ["F", "6l", 0.3927, 0.0281, 0.3324]], "relaxed_in": "r²SCAN+U (U = 1.7 eV on Mn and 1 eV on Cr)", "before_relaxation": {"source": "a calculated one from the Alexandria database", "space_group": "P312", "cell": {"a": 5.555, "c": 6.476}, "sites": [["Cs", "1a", 0, 0, 0], ["Mn", "1d", "1/3", "2/3", 0.5], ["Cr", "1f", "2/3", "1/3", 0.5], ["F", "6l", 0.3934, 0.0261, 0.3297]]}}, "values": {"formation_energy_eV_per_atom": -3.051, "energy_above_hull_meV_per_atom": 38, "band_gap_eV": 3.63, "gap_is_direct": true, "least_direct_gap_eV": 3.63, "density_g_per_cm3": 3.52, "volume_Å3_per_atom": 18.52, "magnetic_order": "ferromagnetic", "kind_of_order_is_decided_in_this_method": false, "net_moment_μB_per_formula_unit": 8.0, "dimensions_of_bonding": 3, "is_polar": false, "nearest_neighbours_Å": {"Cr–F": 1.92, "Mn–F": 2.13, "Cs–F": 2.98}, "neighbours": {"Cs": "6 F at 2.98 Å", "Mn": "6 F at 2.13 Å [MnF₆ octahedron, angles 73 to 96°]", "Cr": "6 F at 1.92 Å [CrF₆ octahedron, angles 83 to 95°]", "F": "1 Cr at 1.92 Å, 1 Mn at 2.13 Å (Cr–F–Mn 102°) and 1 Cs at 2.98 Å"}, "shortest_distances_of_other_pairs_Å": {"Mn–Cr": 3.15}, "lowest_mixture_of_other_formulas": [{"formula": "CsCrF4", "space_group": "P-62m", "share_of_atoms": 0.667, "formation_energy_eV_per_atom": -3.119, "structure_is_from": "the Materials Project"}, {"formula": "MnF2", "space_group": "P4_2/mnm", "share_of_atoms": 0.333, "formation_energy_eV_per_atom": -2.953, "structure_is_from": "the Materials Project"}], "energy_above_that_mixture_meV_per_atom": 13}, "measured": ["Measured on CsMnCrF6 (cubic, Fd-3m): density 4.08 g/cm³ (pycnometry).", "Measured on CsMnCrF6 (cubic, Fd-3m): density 4.086 g/cm³ (X-ray density)."], "notes_on_the_results": {"notes": ["Through its 6 F, Mn shares edges with 3 Cr. Through its 6 F, Cr shares edges with 3 Mn. That count leaves out Cs.", "The crystal lies 38 meV per atom above another structure of this formula, one from the Materials Project in space group Imma. That structure has a formation energy of −3.089 eV per atom and 16.3 Å³ per atom, and is listed with 18 atoms in its primitive cell. On its own mesh of k-points, that structure's gap is 2.5 eV in r²SCAN+U (a full calculation may find another magnetic order, and a gap that differs by about 1 eV).", "The magnetic order is undecided, since the lowest states are too close to rank with confidence.", "Occupations of the d shells' natural orbitals, out of 1 for each spin, with U = 1 eV on Cr and 1.7 eV on Mn: Mn, majority 1.00 × 3, 0.99 × 2 and minority 0.07 × 2, 0.03 × 2, 0.02; Cr, majority 0.97 × 3, 0.24 × 2 and minority 0.19 × 2, 0.09 × 2, 0.08.", "The band gap is direct, at a point near k = (0.34, 0.33, 0.03). Both edges of the gap belong to the majority spin. Here k is in the reciprocal axes of the conventional cell."]}, "run_times": {"relaxation_and_ground_state": ["The learned potential PET-OMat, first guess at the structure, which DFT may not use (9 atoms): 10 s on 4 vCPUs (AMD EPYC).", "r²SCAN+U single point, 11 runs (spin-polarised): from 10 s (9 atoms, 48 k-points, light settings) to 31 s (9 atoms, 294 k-points) on 4 vCPUs (Intel Xeon), summing to 3.3 min.", "r²SCAN+U single point, 2 runs (spin-polarised): 11 s (18 atoms, 147 k-points) and 15 s (36 atoms, 12 k-points, light settings) on 16 vCPUs (Intel Xeon).", "r²SCAN+U relaxation (9 atoms, 4×4×4 k-mesh, spin-polarised, 6 steps): 20 s on 4 vCPUs (Intel Xeon).", "r²SCAN+U single point with band energies, 3 runs (9 atoms, 294 k-points, spin-polarised): from 9 s (bands at 44 k-points) to 25 s (bands at 69 k-points) on 16 vCPUs, summing to 51 s.", "Together these used 36 vCPU-minutes."]}}